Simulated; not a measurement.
{"formula": "C19H16O", "space_group": "Cc", "property": "effective masses", "method": {"name": "r²SCAN+rVV10 without spin–orbit coupling or phonons, as the bare bands' conductivity masses, averaged over each edge's carriers at 300 K", "program": "The DFT code and BoltzTraP2 26.3.1"}, "notes": ["A carrier's mass is the harmonic mean over directions.", "The distance to the next band is the least at one k-point, among the states within 0.1 eV of the edge.", "A density-of-states mass gives the effective density of states at 300 K, and can lie under the conductivity mass where a band isn't parabolic.", "Values are capped at 50 mₑ. A heavier mass is only rough, and the interpolation's noise can make it far too light.", "Coordinates of k are in the reciprocal axes of the conventional cell.", "The remaining notes are on the crystal's structure and ground state.", "In a crystal of molecules, the gap in r²SCAN+rVV10 was typically 35 to 45% narrower than by G₀W₀ in our tests."], "caution": "Some of these results are doubtful; see the notes after them.", "structure": {"cell": {"a": 26.616, "b": 7.493, "c": 6.959, "beta": 103.32}, "sites": [["C", "4a", 0, 0.0735, 0], ["C", "4a", 0.0125, 0.2657, 0.5202], ["C", "4a", 0.0676, 0.2517, 0.5027], ["C", "4a", 0.0831, 0.3379, 0.3481], ["C", "4a", 0.1045, 0.1585, 0.6418], ["C", "4a", 0.1343, 0.3325, 0.3326], ["C", "4a", 0.1555, 0.1516, 0.6256], ["C", "4a", 0.1707, 0.239, 0.4717], ["C", "4a", 0.2454, 0.2029, 0.0815], ["C", "4a", 0.2588, 0.3467, 0.9766], ["C", "4a", 0.2826, 0.0757, 0.1611], ["C", "4a", 0.309, 0.3663, 0.9549], ["C", "4a", 0.3326, 0.0931, 0.1368], ["C", "4a", 0.3471, 0.2403, 0.0364], ["C", "4a", 0.4009, 0.2534, 0.0254], ["C", "4a", 0.4102, 0.4057, 0.5013], ["C", "4a", 0.4278, 0.4035, 0.0096], ["C", "4a", 0.4589, 0.2999, 0.5018], ["C", "4a", 0.4825, 0.4037, 0.0077], ["H", "4a", 0.011, 0.3279, 0.662], ["H", "4a", 0.039, 0.1131, -0.0006], ["H", "4a", 0.0545, 0.409, 0.2383], ["H", "4a", 0.0935, 0.0902, 0.7636], ["H", "4a", 0.1453, 0.4021, 0.2116], ["H", "4a", 0.1835, 0.0792, 0.7355], ["H", "4a", 0.2107, 0.2338, 0.4612], ["H", "4a", 0.2061, 0.1883, 0.0969], ["H", "4a", 0.2296, 0.4432, 0.9096], ["H", "4a", 0.2726, -0.038, 0.2412], ["H", "4a", 0.318, 0.4775, 0.8696], ["H", "4a", 0.3617, -0.0059, 0.1982], ["H", "4a", 0.3816, 0.3718, 0.3668], ["H", "4a", 0.3936, 0.3672, 0.6252], ["H", "4a", 0.4217, 0.1272, 0.0424], ["H", "4a", 0.4916, 0.1408, 0.9099], ["O", "4a", 0.4619, 0.1368, 0.5042]], "relaxed_in": "r²SCAN+rVV10", "starting_structure": "a measured one from the Crystallography Open Database"}, "values": {"electron_mass_mₑ": 2.1, "electron_masses_by_direction_mₑ": {"along b": 1.0, "along c": 2.4, "normal to the bc plane": "over 50"}, "electron_density_of_states_mass_mₑ": 2.9, "effective_density_of_conduction_states_at_300_K_per_cm3": 1.3e+20, "conduction_bottom_at": "zone-boundary point k = (0.5, 0.5, 0)", "distance_to_the_next_conduction_band_eV": 0.37, "hole_mass_mₑ": 19, "hole_masses_by_direction_mₑ": {"along c": 9.2, "along b": 32, "normal to the bc plane": "over 50"}, "hole_density_of_states_mass_mₑ": 12, "effective_density_of_valence_states_at_300_K_per_cm3": 1.1e+21, "valence_top_at": "zone-boundary point k = (0.5, 0.5, 0)", "distance_to_the_next_valence_band_eV": 0.0}, "ground_state": {"method": "r²SCAN+rVV10", "program": "dft", "energy_above_hull_meV_per_atom": 174, "magnetic_order": "none"}, "notes_on_the_results": {"notes": ["Electrons, whose edge lies at the zone-boundary point k = (0.5, 0.5, 0): 1.01 mₑ along b, 2.43 along c and 7200 normal to the bc plane, with a harmonic mean of 2.14. Their density-of-states mass, with all bands and valleys, is 2.92 mₑ. At the edge's own wavevector, the next band lies 0.56 eV higher. Among the states within 0.1 eV of the edge, that vertical distance falls to about 0.37 eV.", "Holes, whose edge lies at the zone-boundary point k = (0.5, 0.5, 0): 9.24 mₑ along c, 32.5 along b and 66 normal to the bc plane, with a harmonic mean of 19.5. Their density-of-states mass, with all bands and valleys, is 12.2 mₑ. At the edge's own wavevector, the next band lies 0.03 eV lower. Among the states within 0.1 eV of the edge, that vertical distance falls to zero.", "The remaining notes are on the crystal's structure and ground state.", "Its volume ends 7% smaller than in the measured structure from which it began. The calculation leaves out thermal and zero-point expansion."], "on_the_method": {"known_error": "We have no test on crystals of molecules or on bands as narrow as its holes', whose masses depend strongly on the functional, and whose real carriers often hop as small polarons."}}, "run_times": {"this_property": ["r²SCAN+rVV10 single point with band energies, 6 runs (72 atoms, 15 k-points): from 6 s (bands at 1 k-point) to 3.2 min (bands at 320 k-points) on 16 vCPUs, summing to 8.5 min.", "BoltzTraP2, band interpolation and Boltzmann transport (72 atoms, 6 bands, 282 irreducible k-points): 3 s on 4 vCPUs (Intel Xeon).", "Together these used 2.3 vCPU-hours."]}}